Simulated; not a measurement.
{"formula": "SrBi2O6", "space_group": "P-31m", "property": "an insulator's band gap by Slater's half-occupation idea, a semilocal stand-in for GW", "method": {"name": "the DFT-1/2 method, starting from the crystal as relaxed in r²SCAN", "program": "VASP 6.6.1; Quantum ESPRESSO 7.5 for the free atoms' tabulated potentials", "run_in": "PBEsol-1/2", "in_general": "Ferreira, Marques and Teles's method (2008) adds to PBEsol the change in an atom's potential on losing half an electron, cut off to give the widest gap. It is self-consistent, without spin–orbit coupling. Against Tran and Blaha's measured gaps (2017), ours average 0.3 eV too wide for 32 semiconductors (at worst 1.0), and too narrow for five wide-gap oxides (0.5), seven wide-gap halides (1.0), and copper(I) oxide and halides (0.9). Quantum ESPRESSO's atomic code gives that change in the potential, and VASP the levels. Our own scripts trim the change, add it to the PAW data, choose the shells and radii, and find the band edges.", "caveats": ["Its base functional and its rule for d shells were kept here partly because the alternatives overshot measured gaps further, and this crystal may have been among those compared."]}, "caution": "Some of these results are doubtful; see the notes after them.", "structure": {"cell": {"a": 5.571, "c": 5.369}, "sites": [["Sr", "1a", 0, 0, 0], ["Bi", "2d", "1/3", "2/3", 0.5], ["O", "6k", 0.3706, 0, 0.2831]], "relaxed_in": "r²SCAN", "starting_structure": "a measured one from the Crystallography Open Database"}, "values": {"band_gap_in_PBEsol-1/2_in_eV": 2.53, "excess_of_the_least_direct_gap_over_the_band_gap_in_PBEsol-1/2_in_eV": 0.25}, "notes_on_the_results": {"notes": ["Band gap in PBEsol-1/2, by VASP, on the structure that r²SCAN gave: 2.53 eV, indirect, from a point near k = (0.34, 0.33, 0.26) to Γ. The least direct gap is 2.78 eV, at Γ. Here k is in the reciprocal axes of the conventional cell.", "In plain PBEsol, the valence top's projection on the atoms' orbitals is 96% O p. Half an electron was taken from O 2p.", "The radius was scanned on a coarser k-mesh, where plain PBEsol gives a gap of 1.33 eV. With O 2p's potential cut off at 1.24, 1.45 and 1.70 Å, the gap is 2.32, 2.52 and 2.42 eV, so 1.49 Å was taken, at the peak of a curve through those.", "With the correction, the projection is 97% O p at the valence top, and 44% O p and 38% Bi s at the conduction bottom. Both edges have much O p in them. The correction lowers all of a shell's orbitals alike, so the method is unreliable for such a gap.", "Band gap in r²SCAN itself, by our DFT code in the ground state: 1.77 eV, indirect, from a point near k = (0.33, 0.33, 0.24) to Γ."], "on_the_method": {"caveats": ["With the correction, the projection is 97% O p at the valence top, and 44% O p and 38% Bi s at the conduction bottom. Both edges have much O p in them. The correction lowers all of a shell's orbitals alike, so the method is unreliable for such a gap."]}}, "run_times": {"this_calculation": ["VASP, PBEsol-1/2 ground state and band-edge search, with the coarser runs that choose the correction (9 atoms, 80 k-points): 1.7 min on 16 vCPUs (AMD EPYC)."]}}